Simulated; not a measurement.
{"formula": "C10H28Cl4P4Si", "space_group": "P-1", "property": "band gap", "method": {"name": "HSE06, without phonons or spin–orbit coupling, but for the values that name the coupling", "program": "dft", "known_error": "In our tests on crystals of molecules or rare-gas atoms, HSE06's gap was 2 to 4.6 eV narrower than our G₀W₀'s and 3.8 narrower than one measured band gap, though 0.3 above one edge of absorption."}, "notes": ["HSE06's band edges were sought on its k-mesh, at points where the ground state's bands lie at or near their edges, and where its own levels pointed to a narrower gap. So a place that symmetry doesn't fix is usually taken from those bands, and is only rough.", "Coordinates of k are in the reciprocal axes of the conventional cell."], "values": {"band_gap_eV": 4.53, "gap_type": "indirect", "valence_top_at": "Γ", "conduction_bottom_at": "near k = (0.17, −0.45, 0.25)", "least_direct_gap_eV": 4.6, "least_direct_gap_at": "near k = (0.18, −0.37, 0.21)", "band_gap_with_spin_orbit_eV": 4.53}, "structure": {"cell": {"a": 6.585, "b": 8.539, "c": 8.982, "alpha": 89.91, "beta": 89.89, "gamma": 92.82}, "sites": [["Si", "1a", 0, 0, 0], ["C", "2i", -0.0193, 0.3613, 0.1754], ["C", "2i", 0.1863, 0.3405, 0.5517], ["C", "2i", 0.2753, 0.1573, 0.3009], ["C", "2i", 0.3536, 0.315, 0.0209], ["C", "2i", 0.4289, 0.7799, 0.4784], ["P", "2i", 0.1568, 0.2126, 0.1282], ["P", "2i", 0.3872, 0.3253, 0.411], ["H", "2i", 0.0462, 0.3771, 0.5006], ["H", "2i", 0.099, 0.6047, 0.9248], ["H", "2i", 0.0659, 0.463, 0.2215], ["H", "2i", 0.1308, 0.685, 0.7442], ["H", "2i", 0.1553, 0.2295, 0.6101], ["H", "2i", 0.1658, 0.0848, 0.366], ["H", "2i", 0.2367, 0.4295, 0.6326], ["H", "2i", 0.293, 0.3453, 0.9123], ["H", "2i", 0.3113, 0.825, 0.5503], ["H", "2i", 0.3572, 0.6979, 0.3991], ["H", "2i", 0.3977, 0.0826, 0.2682], ["H", "2i", 0.4032, 0.4207, 0.0816], ["H", "2i", 0.4813, 0.2401, 0.0047], ["H", "2i", 0.4973, 0.1231, 0.5837], ["Cl", "2i", 0.1489, 0.8247, 0.1426], ["Cl", "2i", 0.2549, 0.9942, 0.8356]], "relaxed_in": "r²SCAN+rVV10", "starting_structure": "a calculated one from the Materials Project"}, "ground_state": {"method": "r²SCAN+rVV10", "program": "dft", "energy_above_hull_meV_per_atom": 34, "band_gap_eV": 3.78, "magnetic_order": "none"}, "notes_on_the_results": {"notes": ["Spin–orbit coupling doesn't change the gap in r²SCAN on this structure, and so is taken not to change HSE06's."]}, "run_times": {"this_property": ["HSE06 single point with band energies (47 atoms, 12 k-points, bands at 9 k-points): 19 s on 16 vCPUs (AMD EPYC).", "r²SCAN single point, 2 runs (47 atoms): 10 s (24 k-points) and 11 s (90 k-points) on 16 vCPUs.", "r²SCAN single point with band energies, 3 runs (47 atoms, 24 k-points): from 18 s (bands at 30 k-points) to 24 s (bands at 85 k-points) on 16 vCPUs (Intel Xeon), summing to 62 s.", "r²SCAN+SOC single point with band energies (47 atoms, 24 k-points, with a search for the band edges over many further k-points): 16 s on 16 vCPUs (AMD EPYC).", "Together these used 31 vCPU-minutes.", "Of these, the runs added for a study of the band edges with spin–orbit coupling (methods run: r²SCAN, r²SCAN+SOC) used 26 vCPU-minutes.", "A calculation may also rest on runs that weren't added for it."]}}